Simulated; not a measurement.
{"formula": "ZrPd2Au", "space_group": "Pmmn", "property": "relaxed structure and formation energy", "method": {"name": "r²SCAN", "program": "our DFT code", "known_error": "On alloys and other crystals with few anions or none in our tests, it missed measured formation enthalpies by 0.05 eV per atom and volumes by 1.5% on average. Its competing phases and elements may have used any of our builds. Put on one zero, their energies agreed within 0.13 meV per atom in nine of ten, but about one magnetic run in fifty ended in another state."}, "notes": ["A learned potential took the relaxation's first steps, and DFT finished it. No distortion of lower symmetry was looked for, except any that an order of spins or orbitals brings, so the crystal may be unstable against one.", "The values with spin–orbit coupling rest on a further run, with no atom moved. All the others leave it out. In our tests on six compounds, our DFT code and VASP differed by 0.01 eV per atom on average in the coupling's effect on the formation energy.", "The hull is built from a list of measured and predicted phases of these elements, in the same method. Most of those were relaxed by a learned potential and then loosely by DFT, which in a few left the potential's cell as it was.", "In our tests the cohesive energies of 22 transition metals missed by 0.4 eV per atom on average, and a compound carries its elements' errors in proportion.", "The states at the Fermi level are averaged over about 0.1 eV.", "The formation energy is relative to ω-Zr (lower in r²SCAN than its usual form), fcc Pd (ferromagnetic in r²SCAN, unlike the real metal; the moments lower that metal by about 10 meV per Pd atom) and fcc Au.", "Our list of phases has no other structure of this formula, so none was compared."], "values": {"formation_energy_eV_per_atom": -0.742, "energy_above_hull_meV_per_atom": 14, "cohesive_energy_eV_per_atom": 5.07, "band_gap_eV": 0.0, "states_at_fermi_level_per_eV_per_atom": 0.39, "unenhanced_sommerfeld_coefficient_mJ_per_K2_per_mol_of_atoms": 0.92, "density_g_per_cm3": 12.4, "volume_Å3_per_atom": 16.78, "magnetic_order": "none", "formation_energy_with_spin_orbit_eV_per_atom": -0.753, "band_gap_with_spin_orbit_eV": 0.0, "states_at_fermi_level_with_spin_orbit_per_eV_per_atom": 0.4, "dimensions_of_bonding": 3, "is_polar": false, "nearest_neighbours_Å": {"Pd–Au": 2.83, "Zr–Pd": 2.84}, "neighbours": {"Zr": "8 Pd (2 at 2.84, 2 at 2.88 and 4 at 2.89 Å) and 4 Au (2 at 2.86 and 2 at 2.91 Å) [anticuboctahedron]", "Pd": "4 Au (1 at 2.83, 2 at 2.87 and 1 at 2.89 Å), 4 Zr (1 at 2.84, 1 at 2.88 and 2 at 2.89 Å) and 4 Pd (1 at 2.85, 1 at 2.86 and 2 at 2.90 Å) [anticuboctahedron]", "Au": "8 Pd (2 at 2.83, 4 at 2.87 and 2 at 2.89 Å) and 4 Zr (2 at 2.86 and 2 at 2.91 Å) [anticuboctahedron]"}, "lowest_mixture_of_other_formulas": [{"formula": "ZrPd3", "space_group": "P6_3/mmc", "share_of_atoms": 0.5, "formation_energy_eV_per_atom": -0.847, "structure_is_from": "the Materials Project"}, {"formula": "ZrPdAu2", "space_group": "Pmmn", "share_of_atoms": 0.5, "formation_energy_eV_per_atom": -0.665, "structure_is_from": "OQMD"}], "energy_above_that_mixture_meV_per_atom": 14}, "structure": {"origin_choice": 2, "cell": {"a": 4.738, "b": 5.711, "c": 4.959}, "sites": [["Zr", "2a", 0.25, 0.25, 0.164], ["Pd", "4e", 0.25, 0.5003, 0.6681], ["Au", "2b", 0.25, 0.75, 0.175]], "relaxed_in": "r²SCAN", "before_relaxation": {"source": "a calculated one from the Alexandria database", "space_group": "Pmmn", "origin_choice": 2, "cell": {"a": 4.774, "b": 5.762, "c": 5.009}, "sites": [["Zr", "2a", 0.25, 0.25, 0.1648], ["Pd", "4e", 0.25, 0.5005, 0.6681], ["Au", "2b", 0.25, 0.75, 0.1737]]}}, "notes_on_the_results": {"notes": ["No lower state came from starting with parallel or opposed spins."]}, "run_times": {"relaxation_and_ground_state": ["The learned potential PET-MAD, first guess at the structure, which DFT may not use (8 atoms): 18 s on 4 vCPUs (Intel Xeon).", "Our DFT code, r²SCAN single point, 9 runs (8 atoms): from 8 s (72 k-points, spin-polarised) to 21 s (672 k-points) on 4 vCPUs (AMD EPYC), summing to 2.0 min.", "Our DFT code, r²SCAN single point, 4 runs (16 atoms, spin-polarised, light settings): from 8 s to 17 s (both of those: 120 k-points) on 16 vCPUs, summing to 53 s.", "Our DFT code, r²SCAN relaxation (8 atoms, 300 k-points, 5 steps): 8 s on 16 vCPUs (AMD EPYC).", "Our DFT code, r²SCAN single point with band energies (8 atoms, 336 k-points, bands at 300 k-points): 8 s on 16 vCPUs (AMD EPYC).", "Our DFT code, r²SCAN single point with density of states (8 atoms, 180 k-points, 1,440-point k-mesh for the density of states): 13 s on 16 vCPUs (AMD EPYC).", "Our DFT code, r²SCAN+SOC single point with density of states (8 atoms, 180 k-points, 1,440-point k-mesh for the density of states): 22 s on 16 vCPUs (AMD EPYC).", "Together these used 37 vCPU-minutes."]}}